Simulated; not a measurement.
{"material": "amorphous Ti₆₇Nb₂₅Si₈ oxide", "nominal_atomic_percent": {"Nb": 8.0, "O": 68.0, "Si": 2.56, "Ti": 21.44}, "how_its_cells_were_made": "The learned potential PET-MAD-S 1.6 cooled 6 melts of about 100 atoms (starting temperature 3200 to 3700 K) at 70 to 81 K/ps, with its pressure corrected to DFT's, to 45% of their starting temperature, and then to 300 K in a few ps. VASP, in r²SCAN+rVV10 without spin, then relaxed each glass's atoms and volume at 0 K. Springs kept the hot anions from pairing. So fast a quench leaves more disorder than a real glass has, and the composition may really crystallise or unmix.", "cell": "Number 4 of 6. One cell's values scatter about the glass's.", "atoms_in_the_cell": {"Nb": 8, "O": 68, "Si": 2, "Ti": 22}, "structure": {"method": "A learned potential's quench, last relaxed in r²SCAN+rVV10 by our DFT code.", "cubic_cell_side_angstrom": 10.606, "positions_angstrom": {"Nb": [[10.32, 4.7, 5.29], [6.83, 8.9, 4.12], [2.28, 6.81, 3.74], [7.93, 10.12, 6.85], [3.73, 6.6, 8.58], [5.13, 2.11, 7.55], [6.13, 7.42, 6.84], [4.93, 7.05, 1.46]], "O": [[8.7, 2.76, 8.98], [5.94, 3.13, 3.1], [7.54, 8.43, 7.9], [6.5, 7.65, 2.5], [4.22, 0.52, 6.77], [1.55, 4.51, 5.72], [2.37, 8.02, 8.56], [1.08, 7.15, 0.39], [2.43, 10.58, 1.53], [5.18, 8.95, 0.57], [9.31, 8.31, 6.19], [5.47, 1.63, 9.31], [7.75, 10.51, 4.97], [1.27, 1.78, 2.8], [4.81, 1.09, 4.04], [3.36, 3.2, 2.9], [6.96, 0.77, 7.64], [3.38, 10.52, 9.61], [3.26, 8.91, 6.04], [6.06, 9.3, 6.05], [4.37, 6.77, 6.74], [0.37, 4.7, 9.81], [1.83, 1.94, 10.38], [2.73, 5.12, 8.5], [3.37, 2.66, 8.11], [6.47, 2.35, 5.73], [5.01, 9.15, 3.75], [4.93, 5.23, 1.98], [9.95, 0.21, 2.26], [8.38, 2.25, 3.58], [0.88, 3.18, 8.02], [5.78, 6.29, 8.64], [9.62, 0.4, 6.96], [7.57, 6.01, 6.85], [0.85, 8.44, 2.97], [6.63, 3.61, 0.12], [10.46, 3.53, 1.48], [1.22, 7.32, 5.18], [10.52, 3.49, 3.89], [8.5, 1.74, 0.91], [4.6, 1.56, 1.36], [9.0, 3.72, 6.31], [2.66, 10.53, 3.97], [1.44, 10.26, 7.41], [6.86, 6.46, 0.45], [6.69, 7.25, 5.01], [10.28, 5.64, 7.23], [8.69, 8.34, 3.38], [3.42, 7.62, 2.42], [1.16, 5.58, 2.9], [1.24, 1.69, 5.84], [0.25, 10.05, 4.86], [9.37, 6.01, 1.54], [6.12, 4.85, 5.04], [7.01, 10.59, 2.63], [6.19, 3.76, 7.86], [9.58, 6.19, 4.55], [8.55, 5.49, 9.09], [3.94, 3.22, 5.74], [9.97, 7.92, 8.88], [0.84, 10.05, 10.22], [8.67, 8.78, 0.72], [7.12, 0.1, 10.31], [3.58, 5.65, 4.32], [2.02, 4.45, 0.94], [4.05, 6.67, 10.44], [4.9, 8.86, 8.42], [3.98, 3.72, 10.42]], "Si": [[0.49, 0.3, 6.26], [2.14, 0.37, 10.57]], "Ti": [[1.47, 3.62, 2.54], [5.28, 10.02, 9.85], [2.22, 3.62, 9.74], [9.92, 4.07, 8.43], [0.87, 8.33, 9.67], [5.01, 3.43, 1.22], [10.16, 8.05, 4.58], [6.71, 1.68, 3.96], [6.9, 5.27, 9.7], [3.17, 9.67, 7.63], [8.19, 10.48, 1.31], [0.38, 5.53, 0.86], [2.2, 3.04, 6.61], [1.01, 10.21, 3.0], [7.14, 4.11, 6.31], [9.79, 2.15, 2.47], [7.42, 2.0, 9.99], [4.66, 4.11, 4.28], [3.44, 1.29, 2.72], [4.16, 10.15, 5.0], [9.08, 6.99, 7.59], [8.18, 7.35, 1.64]]}}, "density": {"method": "The volume that VASP's r²SCAN+rVV10 gave after the learned potential's quench.", "known_error": "It was 4% from the measured density (root mean square) in 45 oxide glasses and dense films.", "g_per_cm3": 4.09}, "thermal_conductivity": {"method": "Calculated by the harmonic theory of Allen and Feldman, in r²SCAN+rVV10 without spin, by our plane-wave PAW DFT code. That relaxed the cell's atoms again at its volume, to 0.003 eV/Å, and found its force constants by perturbation theory, at 500 eV and Γ. They were interpolated to 4×4×4 wavevectors, with the long-ranged forces of the Born charges. A mode's diffusivity sums its couplings to the others by the heat flux, and we gave that sum's delta function a Gaussian's standard deviation of 1.2 meV, which is four spacings of the lower half of the modes. The modes have Bose–Einstein statistics, and the structure is frozen at every temperature. Anharmonicity, the long free paths of sound waves, any electrons' heat and a film's interfaces are left out.", "known_error": "It usually reads low, and it failed its check on films. For about 55 bulk oxide glasses at room temperature, it gave a median 0.8 of the measured value, and 0.65 to 1.1 for eight in ten. About a quarter of those were measured as diffusivities, which we multiplied by our own heat capacities. For 19 oxide and nitride films the median was 0.8 too, but that range was 0.5 to 1.6, and it predicted the changes between one laboratory's films no better than assuming none. In–Zn and In–Ga–Zn oxides read 0.45 to 0.75, and no oxide of Hf or Zr could be checked. Other temperatures are nearly unchecked, and the cold values can be much lower still, as Si₃N₄'s was at 100 K.", "at_300_k_w_per_m_k": 1.06, "along_x_y_and_z_at_300_k_w_per_m_k": [1.11, 1.03, 1.05], "by_temperature_w_per_m_k": {"100 K": 0.49, "150 K": 0.707, "200 K": 0.865, "250 K": 0.98, "300 K": 1.06, "400 K": 1.17, "500 K": 1.24, "600 K": 1.28}}, "dielectric_response": {"method": "Perturbation theory in r²SCAN+rVV10 by our DFT code, on a shifted 2×2×2 mesh, with the ions' part from the harmonic modes at Γ. One soft mode can dominate that part in a cell.", "known_error": "These weren't themselves checked against measurements. In 356 oxide cells both constants were a median 2% above those of a method in VASP, whose static constant erred by about 25% against measured oxides. That one was 1.6 to 1.8 times too high for five of nine films with much La or Zr, and only 0.4 to 0.6 of the four highest measured constants, those of Nb₂O₅, SrTa₂O₆, LaLuO₃ and a bismuth borate.", "electronic_dielectric_constant": 5.2, "static_dielectric_constant": 26.8, "mean_born_charges_e": {"Nb": 6.22, "O": -2.57, "Si": 4.3, "Ti": 5.29}}, "run_times": ["r²SCAN+rVV10 relaxation, perturbation theory with a field and Allen–Feldman sums in our DFT code (100 atoms): 486 s on 16 vCPUs (AMD EPYC)."]}